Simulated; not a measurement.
{"formula": "Mn5Al2B2", "space_group": "Cmce", "property": "plasma frequency and Fermi velocity", "method": {"name": "r²SCAN", "program": "The DFT code and BoltzTraP2 26.3.1", "known_error": "In our tests on 28 metals, its plasma frequencies missed the measured ones by 13% in the median and were mostly too high, most of all in the magnets Fe and FeSn, at 1.7 and 2.6 times the measured."}, "notes": ["BoltzTraP2 interpolated the bands from 612 irreducible k-points. The sums over the Fermi surface are at 300 K, without spin–orbit coupling. The plasma frequency is Drude's, unscreened. All electrons are taken to have one mean free path λ, which isn't calculated. Correlations that make electrons heavier are left out.", "These are the figures of the magnetic order that is given, and can change much with that order.", "The remaining notes are on the crystal's structure and ground state.", "r²SCAN can give a metal moments that are too large, or that the real one lacks, and can choose the wrong order."], "structure": {"cell": {"a": 13.573, "b": 5.518, "c": 5.483}, "sites": [["Mn", "4a", 0, 0, 0], ["Mn", "16g", 0.1067, 0.1779, 0.3181], ["Al", "8d", 0.2335, 0, 0], ["B", "8f", 0, 0.1139, 0.6157]], "relaxed_in": "r²SCAN", "starting_structure": "a calculated one from the Alexandria database"}, "values": {"plasma_frequency_eV": 1.86, "rms_fermi_velocity_1e5_m_per_s": 2.02, "resistivity_times_mean_free_path_1e-16_ohm_m2": 30.9, "lowest_plasma_frequency_eV": 1.35, "highest_plasma_frequency_eV": 2.14, "resistivity_times_mean_free_path_along_best_axis_1e-16_ohm_m2": 25.1, "resistivity_times_mean_free_path_along_worst_axis_1e-16_ohm_m2": 51.5}, "ground_state": {"method": "r²SCAN", "program": "dft", "energy_above_hull_meV_per_atom": 108, "magnetic_order": "antiferromagnetic"}, "notes_on_the_results": {"notes": ["The plasma frequency is 2.14 eV along c, 2.00 along b and 1.35 along a, with a root mean square of 1.86. On their own k-mesh, these sums have 0.37 states per eV and atom at the Fermi level.", "The resistivity times λ is 25.1 × 10⁻¹⁶ Ω m² along c, 26.3 along b and 51.5 along a, with a harmonic mean of 30.9."]}, "run_times": {"this_property": ["r²SCAN single point with band energies, 12 runs (36 atoms, 240 k-points, spin-polarised): from 64 s (bands at 48 k-points) to 3.4 min (bands at 204 k-points) on 16 vCPUs, summing to 26 min.", "BoltzTraP2, band interpolation and Boltzmann transport, 4 runs (36 atoms): from 3 s (22 bands, 48 irreducible k-points) to 7 s (24 bands, 612 irreducible k-points) on 4 vCPUs, summing to 18 s.", "Together these used 7.0 vCPU-hours."]}}